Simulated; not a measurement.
{"formula": "RbLaSeS", "space_group": "R3m", "property": "effective masses", "method": {"name": "r²SCAN+rVV10 without spin–orbit coupling or phonons, as the bare bands' conductivity masses, averaged over each edge's carriers at 300 K", "program": "The DFT code and BoltzTraP2 26.3.1", "known_error": "In our tests against HSE06 with spin–orbit coupling, r²SCAN's mean masses were 8% off for the electrons of 12 semiconductors and 13% off for the holes of nine, which were mostly too light."}, "notes": ["A carrier's mass is the harmonic mean over directions.", "The distance to the next band is the least at one k-point, among the states within 0.1 eV of the edge.", "Spin–orbit coupling splits a degenerate valence top, and can make the holes' density-of-states mass lighter.", "Coordinates of k are in the reciprocal axes of the conventional cell.", "The remaining notes are on the crystal's structure and ground state.", "The gap in r²SCAN+rVV10 is typically 20 to 30% too narrow, by our tests."], "values": {"electron_mass_mₑ": 0.67, "electron_masses_by_direction_mₑ": {"in the ab plane": 0.66, "along c": 0.69}, "electron_density_of_states_mass_mₑ": 1.6, "effective_density_of_conduction_states_at_300_K_per_cm3": 5e+19, "conduction_bottom_at": "zone-boundary point k = (0, 0.5, 1)", "distance_to_the_next_conduction_band_eV": 1.08, "hole_mass_mₑ": 1.3, "hole_masses_by_direction_mₑ": {"in the ab plane": 0.97, "along c": 4.4}, "hole_density_of_states_mass_mₑ": 2.4, "effective_density_of_valence_states_at_300_K_per_cm3": 9.3e+19, "valence_top_at": "Γ", "distance_to_the_next_valence_band_eV": 0.0}, "structure": {"cell": {"a": 4.366, "c": 23.225}, "sites": [["Rb", "3a", 0, 0, 0], ["La", "3a", 0, 0, 0.495], ["Se", "3a", 0, 0, 0.2333], ["S", "3a", 0, 0, 0.7647]], "relaxed_in": "r²SCAN+rVV10", "starting_structure": "a calculated one from the Open Quantum Materials Database"}, "ground_state": {"method": "r²SCAN+rVV10", "program": "dft", "energy_above_hull_meV_per_atom": 4, "magnetic_order": "none"}, "notes_on_the_results": {"notes": ["Two bands meet at the valence top, to within 5 meV."]}, "run_times": {"this_property": ["r²SCAN+rVV10 single point with band energies, 4 runs (4 atoms, 81 k-points): from 8 s (bands at 58 k-points) to 23 s (bands at 257 k-points) on 4 vCPUs (Intel Xeon), summing to 61 s.", "r²SCAN+rVV10 single point with band energies, 2 runs (4 atoms, 81 k-points, bands at 320 k-points): 9 to 10 s each on 16 vCPUs (Intel Xeon).", "BoltzTraP2, band interpolation and Boltzmann transport (4 atoms, 4 bands, 595 irreducible k-points): 35 s on 4 vCPUs (AMD EPYC).", "Together these used 11 vCPU-minutes."]}}